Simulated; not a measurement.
{"formula": "SrSiTeO6", "space_group": "P312", "property": "surface energy and band edges", "of": {"face": "(1 0 -1 1)", "terminations": ["O, with O at 0.10 Å and Si at 0.51 Å beneath it as cut", "O, with O at 0.09 Å and Te at 0.54 Å beneath it as cut"]}, "method": {"name": "r²SCAN on a slab", "program": "dft"}, "notes": ["The cut breaks 5.8 Sr–O (2.53 Å), 2.9 Si–O (1.80 Å) and 2.9 Te–O (1.93 Å) bonds per nm², for the two new faces together.", "The slab's two sides differ, so its energy and stress are their means, and any pair of numbers is in the order of the terminations.", "The slab is bare and stoichiometric. A learned potential (PET-OMat) chose its cut.", "The values leave out spin–orbit coupling.", "The remaining notes are on the crystal's structure and ground state.", "The gap in r²SCAN is typically 20 to 30% too narrow, by our tests."], "caution": "Some of these results are doubtful; see the notes after them.", "values": {"mean_surface_energy_J_per_m2": null, "ionisation_energy_eV": null, "electron_affinity_eV": null}, "structure": {"cell": {"a": 4.952, "c": 5.44}, "sites": [["Sr", "1a", 0, 0, 0], ["Si", "1d", "1/3", "2/3", 0.5], ["Te", "1f", "2/3", "1/3", 0.5], ["O", "6l", 0.0187, 0.3912, 0.6915]], "relaxed_in": "r²SCAN", "starting_structure": "a calculated one, made by putting other elements into a structure from the Materials Project or the Crystallography Open Database and relaxing it with the learned potential PET-OMat", "slab": {"atoms": 54, "thickness_A": 20.2, "surface_cell": {"a": 4.95, "b": 7.36, "gamma": 70.3}}}, "ground_state": {"method": "r²SCAN", "program": "dft", "energy_above_hull_meV_per_atom": 9, "magnetic_order": "none"}, "notes_on_the_results": {"notes": ["As cut, the slab has an electric field inside, from a polar cut or from charge that passes between its sides, and it wasn't relaxed. Another termination of this face needn't have one. Such a field tilts a slab's levels, and makes its energy depend on its thickness. So its figures are unreliable, and none is given as a value."], "on_the_method": {"known_error": "None applies, since it gives no value."}}, "run_times": {"this_property": ["The learned potential PET-OMat, first guess at the structure, which DFT may not use (9 atoms): 9 s on 4 vCPUs (Intel Xeon).", "The learned potential PET-OMat, screening and relaxations of candidate slabs, 5 runs (at most 128 atoms): from 87 s (1 face) to 11 min (13 faces) on 16 vCPUs, summing to 20 min.", "r²SCAN single point, 11 runs: from 13 s (54 atoms, 6 k-points, cell with vacuum) to 2.6 min (90 atoms, 60 k-points, cell with vacuum) on 16 vCPUs (AMD EPYC), summing to 9.7 min.", "r²SCAN single point, 4 runs: from 13 s (9 atoms, 120 k-points) to 38 s (54 atoms, 4 k-points, cell with vacuum) on 4 vCPUs (AMD EPYC), summing to 1.7 min.", "r²SCAN single point, 5 runs: from 9 s (9 atoms, 126 k-points) to 2.4 min (9 atoms, 1,760 k-points) on 4 vCPUs, summing to 4.6 min.", "r²SCAN relaxation in a fixed cell, 5 runs (cell with vacuum): from 31 s (72 atoms, 6 k-points, 6 steps) to 1.8 min (81 atoms, 6 k-points, 8 steps) on 16 vCPUs, summing to 4.1 min.", "r²SCAN single point with band energies, 3 runs (cell with vacuum): from 74 s (72 atoms, 15 k-points, bands at 22 k-points) to 79 s (81 atoms, 9 k-points, bands at 16 k-points) on 16 vCPUs (AMD EPYC), summing to 3.8 min.", "r²SCAN single point with band energies, 2 runs (9 atoms, bands at 1 k-point): 5 s (4×4×4 k-mesh) and 7 s (81 k-points) on 4 vCPUs (AMD EPYC).", "HSE06 single point with band energies (9 atoms, 4×4×4 k-mesh, bands at 3 k-points): 11 s on 16 vCPUs (AMD EPYC).", "HSE06 single point, 3 runs (cell with vacuum): from 65 s (54 atoms, 4 k-points) to 94 s (54 atoms, 6 k-points) on 16 vCPUs, summing to 3.8 min.", "r²SCAN relaxation in a fixed cell (45 atoms, 6 k-points, cell with vacuum, 7 steps): 2.0 min on 4 vCPUs (Intel Xeon).", "Together these used 12 vCPU-hours.", "These runs were for 5 cuts of its faces together."]}}